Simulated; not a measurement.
{"formula": "Co3O4", "space_group": "Fd-3m", "property": "the electronic and static permittivities, Born charges and optical vibrations at Γ", "method": {"name": "the dielectric response, starting from the crystal as relaxed in revPBE+D3", "program": "our DFT code", "run_in": "revPBE+D3", "as_run": ["Our DFT code calculated the response to a field and the vibrations at Γ by perturbation theory in revPBE+D3, for the relaxed crystal, in its magnetic order. The k-mesh may be coarse for the vibrations. It wasn't refined further, since a small error in their forces would change the static permittivity by under 4%."], "by_quantity": ["birefringence: revPBE+D3, of the electrons alone, at long wavelengths; in size", "refractive index: revPBE+D3, of the electrons alone, at long wavelengths"], "in_general": "Perturbation theory gives the electronic permittivity and, except in most magnets, the Born charges. Where it can't take the ground state's functional, another stands in. Harmonic vibrations give the ions' part. Against measurements, r²SCAN's electronic permittivity was typically 5% off (HSE06's 2%), at worst 31% high or 66% low, and the top frequency 3%. Across 120 crystals, r²SCAN's static permittivity was typically 4% off below 20, and 21% above. Our DFT code gives the electrons' response and force constants. A repeat uses VASP. Our own scripts take slopes where runs give only forces or Berry phases, impose symmetry and sum rules, find the modes, and apply Gonze and Lee's formulas.", "caveats": ["In our tests r²SCAN's ε∞ was 7% above measurement in GaAs, but 29% in Cu₂O, whose band edge has d states."]}, "caution": "Some of these results are doubtful; see the notes after them.", "structure": {"origin_choice": 2, "cell": {"a": 8.067}, "sites": [["Co", "8a", 0.125, 0.125, 0.125], ["Co", "16d", 0.5, 0.5, 0.5], ["O", "32e", 0.2625, 0.2625, 0.2625]], "relaxed_in": "revPBE+D3", "starting_structure": "a measured one from the Crystallography Open Database"}, "values": {"electronic_permittivity": 23.93, "static_permittivity": 28.8, "refractive_index": 4.892, "birefringence": 0, "lowest_optical_vibration_at_Γ_in_cm⁻¹": 186, "highest_vibration_at_Γ_without_the_longitudinal_shift_in_cm⁻¹": 637, "highest_vibration_at_Γ_with_the_longitudinal_shift_in_cm⁻¹": 637}, "notes_on_the_results": {"notes": ["Our DFT code calculated the response to a field and the vibrations at Γ by perturbation theory in revPBE+D3, for the relaxed crystal, in its magnetic order. The k-mesh may be coarse for the vibrations. It wasn't refined further, since a small error in their forces would change the static permittivity by under 4%.", "Electronic permittivity ε∞, with the ions held: 23.93. Well below the gap and above the vibrations, the mean gives a refractive index of 4.892. In revPBE+D3, whose gaps are usually too narrow, the least direct gap is only 0.39 eV, so the index and the figures that follow from it may be too large. In our tests r²SCAN's ε∞ was 7% above measurement in GaAs, but 29% in Cu₂O, whose band edge has d states.", "Born charges in e, as means over directions: Co1 +2.65, Co2 +2.72 (principal values +2.33, +2.33 and +3.52), O −2.02 (principal values −2.14, −2.14 and −1.79).", "Static permittivity, with the ions free and the cell held: 28.8. Of the 4.82 that the ions add to the mean, 3.33 comes from the vibration at 531 cm⁻¹ (kinetic energy 67% O and 33% Co) and 1.31 from that at 213 cm⁻¹ (87% Co and 13% O). The polar vibrations' mean frequency, weighted by what each adds and taken over inverse squares, is 342 cm⁻¹.", "Optical vibrations at Γ, without the longitudinal shift, in cm⁻¹: 186 (×3), 213* (×3), 225 (×3), 339 (×2), 369* (×3), 428 (×3), 450, 456 (×2), 495 (×3), 496 (×3), 518 (×2), 531* (×3), 580 (×3), 605* (×3), 635, 637. Those marked * are infrared-active. The lowest one's kinetic energy is 92% Co, and the highest one's 100% O. With the field that a long polar wave brings, the polar vibrations reach 609 cm⁻¹ at most, so the highest frequency is still the 637 of one that isn't polar."], "on_the_method": {"caveats": ["In revPBE+D3, whose gaps are usually too narrow, the least direct gap is only 0.39 eV, so the index and the figures that follow from it may be too large.", "D3's coefficients change steeply with this crystal's size, which may have given it a false cell, energy, modulus or magnetic order."]}}, "run_times": {"this_calculation": ["Our DFT code, revPBE+D3 DFPT Γ-point phonons, permittivity and Born charges with their ground state (14 atoms, 7×7×7 k-mesh, 12×12×12 k-mesh for the field's response in a reduced basis, spin-polarised): 8.6 min on 16 vCPUs (Intel Xeon)."]}}